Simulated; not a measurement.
{"material": "amorphous Ge₃₄Sb₃₄Se₃₂", "nominal_atomic_percent": {"Ge": 34.0, "Sb": 34.0, "Se": 32.0}, "how_its_cells_were_made": "A learned potential (a NEP) cooled 6 melts of about 100 atoms (starting temperature 1200 K) at 0.7 K/ps, under 0.3 GPa, and another, PET-MAD, annealed them. VASP, in r²SCAN+rVV10 without spin, then relaxed each glass's atoms and volume at 0 K. The melts were cooled under a load, which was chosen to bring six trial glasses near their measured densities. So fast a quench leaves more disorder than a real glass has, and the composition may really crystallise or unmix.", "cell": "Number 1 of 6. One cell's values scatter about the glass's.", "atoms_in_the_cell": {"Ge": 34, "Sb": 34, "Se": 32}, "structure": {"method": "A learned potential's quench, last relaxed in r²SCAN+rVV10 by our DFT code.", "cubic_cell_side_angstrom": 14.133, "positions_angstrom": {"Ge": [[10.73, 9.53, 1.75], [5.51, 8.47, 4.35], [5.08, 4.88, 3.36], [0.51, 13.96, 6.96], [7.33, 8.73, 13.64], [13.74, 6.55, 7.58], [9.04, 9.4, 10.13], [7.95, 10.96, 3.37], [7.14, 8.21, 11.23], [1.53, 7.61, 3.57], [12.89, 0.82, 8.38], [3.01, 3.6, 3.04], [8.82, 2.55, 4.96], [11.62, 0.99, 12.92], [9.77, 9.0, 13.67], [8.05, 3.34, 7.27], [4.32, 6.73, 9.21], [13.61, 3.71, 0.15], [6.62, 9.93, 7.75], [3.58, 6.32, 6.87], [3.31, 2.52, 0.85], [3.0, 1.82, 4.77], [5.31, 7.12, 2.25], [5.68, 10.63, 13.92], [1.91, 4.95, 12.4], [13.09, 10.57, 7.6], [0.67, 13.0, 10.85], [0.18, 8.91, 0.89], [5.23, 12.73, 10.7], [5.34, 8.95, 9.69], [10.47, 0.25, 8.65], [10.79, 12.16, 4.98], [8.03, 1.62, 10.92], [6.93, 3.51, 2.49]], "Sb": [[10.08, 4.14, 0.54], [11.12, 12.17, 2.13], [6.6, 0.97, 6.92], [2.86, 8.07, 1.04], [4.69, 0.25, 1.66], [0.94, 5.02, 3.95], [4.44, 4.52, 13.47], [3.19, 12.4, 0.14], [0.68, 13.72, 0.88], [4.23, 2.63, 7.04], [13.3, 8.62, 4.43], [5.66, 4.91, 5.96], [7.23, 3.5, 13.95], [2.95, 11.28, 7.5], [7.12, 0.65, 13.36], [12.51, 4.08, 2.62], [1.45, 4.72, 6.87], [3.42, 10.75, 10.33], [1.04, 4.17, 9.93], [12.37, 8.79, 11.19], [4.44, 0.66, 12.24], [13.05, 12.7, 13.0], [4.17, 3.17, 10.88], [10.95, 0.9, 5.19], [3.1, 8.53, 5.54], [10.06, 1.28, 1.04], [8.84, 11.34, 8.34], [2.78, 10.65, 2.44], [12.27, 7.47, 2.03], [12.41, 1.17, 2.71], [1.29, 1.87, 13.39], [10.66, 9.65, 6.81], [6.16, 4.75, 9.45], [12.22, 2.91, 6.84]], "Se": [[10.43, 10.54, 11.88], [11.05, 7.15, 12.79], [8.38, 12.47, 5.14], [7.79, 5.88, 11.07], [0.47, 8.74, 8.21], [2.64, 13.86, 8.02], [0.12, 10.83, 2.41], [9.13, 8.9, 3.41], [2.26, 6.67, 10.55], [10.17, 2.79, 8.59], [8.58, 12.16, 1.43], [7.15, 8.22, 6.12], [14.11, 11.92, 5.83], [12.86, 5.46, 9.55], [12.14, 6.6, 5.84], [4.08, 9.0, 12.93], [12.88, 11.8, 9.65], [11.81, 3.48, 12.54], [5.4, 11.75, 6.85], [7.18, 1.38, 3.57], [6.94, 11.59, 11.9], [10.45, 7.9, 8.89], [0.63, 1.47, 5.18], [5.62, 10.73, 3.49], [3.58, 13.82, 3.98], [0.21, 5.94, 13.74], [6.93, 14.07, 9.36], [0.03, 9.99, 12.85], [7.3, 6.75, 0.89], [14.07, 1.38, 10.36], [10.05, 0.1, 11.18], [9.0, 4.48, 3.41]]}}, "density": {"method": "The volume that VASP's r²SCAN+rVV10 gave after the learned potential's quench.", "known_error": "It was about 4% under the measured density in 32 chalcogenide glasses and films.", "g_per_cm3": 5.37}, "thermal_conductivity": {"method": "Calculated by the harmonic theory of Allen and Feldman, in r²SCAN+rVV10 without spin, by our plane-wave PAW DFT code. That relaxed the cell's atoms again at its volume, to 0.003 eV/Å, and found its force constants by perturbation theory, at 300 eV and Γ. They were interpolated to 4×4×4 wavevectors. The long-ranged forces of the Born charges are left out in this cell, where the filled and empty levels at that k-point, which may be a defect's, lie within 0.5 eV, and the levels there are smeared by 0.05 eV. A mode's diffusivity sums its couplings to the others by the heat flux, and we gave that sum's delta function a Gaussian's standard deviation of 0.39 meV, which is four spacings of the lower half of the modes. The modes have Bose–Einstein statistics, and the structure is frozen at every temperature. Anharmonicity, the long free paths of sound waves, any electrons' heat and a film's interfaces are left out.", "known_error": "It usually reads low, and it failed its check on changes. For about 35 chalcogenide glasses and films at room temperature, it gave a median of about 0.75 of the measured value, and 0.6 to 1.15 for eight in ten. Most bulk selenides read about 0.7, as did Ge₂Sb₂Te₅, the best-measured film, while one laboratory's films and two Te-rich glasses mostly read high. It followed the changes among bulk Ge–Ga–Se glasses, but among like tellurides it did worse than assuming none. Other temperatures are unchecked, and many such glasses soften or crystallise below 600 K.", "at_300_k_w_per_m_k": 0.184, "along_x_y_and_z_at_300_k_w_per_m_k": [0.195, 0.17, 0.187], "by_temperature_w_per_m_k": {"100 K": 0.169, "150 K": 0.178, "200 K": 0.181, "250 K": 0.183, "300 K": 0.184, "400 K": 0.185, "500 K": 0.186, "600 K": 0.186}}, "run_times": ["r²SCAN+rVV10 relaxation, perturbation theory and Allen–Feldman sums in our DFT code (100 atoms): 864 s on 16 vCPUs (AMD EPYC)."]}